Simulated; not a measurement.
{"formula": "MnGa2SeS3", "space_group": "P1", "property": "magnetic ground state among collinear orders", "method": {"name": "r²SCAN", "program": "dft", "known_error": "On insulators without a U in our tests, it told rightly whether a magnet has a net moment or is an antiferromagnet in 124 of 135, missed measured ordered moments by 0.4 μB on average, and gave an order to 9 of 22 that really have none. Its competing phases and elements may have used one too. Put on one zero, their energies agreed within 0.13 meV per atom in nine of ten, but about one magnetic run in fifty ended in another state."}, "notes": ["The moments are spins alone, and a site's is that within a sphere whose radius is about 0.4 of its atom's shortest bond."], "caution": "Some of these results are doubtful; see the notes after them.", "values": {"magnetic_order": "antiferromagnetic", "kind_of_order_is_decided_in_this_method": true, "net_moment_μB_per_formula_unit": 0.0, "site_moments_μB": {"Mn": [4.21, -4.21]}, "list_of_orders": [{"order": "the ground state's order (spins opposed in all of the Mn–Mn pairs at 5.49 Å, none at 5.56 Å, none at 6.46 Å and all at 6.50 Å)", "energy_meV_per_magnetic_atom": -7.7}, {"order": "spins opposed in none of the Mn–Mn pairs at 5.49 Å, all at 5.56 Å, none at 6.46 Å and none at 6.50 Å", "energy_meV_per_magnetic_atom": -7.5}, {"order": "spins opposed in none of the Mn–Mn pairs at 5.49 Å, all at 5.56 Å, all at 6.46 Å and all at 6.50 Å", "energy_meV_per_magnetic_atom": -7.4}, {"order": "spins opposed in all of the Mn–Mn pairs at 5.49 Å, none at 5.56 Å, all at 6.46 Å and none at 6.50 Å", "energy_meV_per_magnetic_atom": -7.0}, {"order": "parallel spins", "energy_meV_per_magnetic_atom": 0}]}, "structure": {"cell": {"a": 5.486, "b": 5.558, "c": 6.459, "alpha": 114.55, "beta": 114.6, "gamma": 90.58}, "sites": [["Mn", "1a", 0, 0, 0], ["Ga", "1a", 0.2323, 0.7448, 0.4866], ["Ga", "1a", 0.4854, 0.5056, 0.9913], ["Se", "1a", 0.6044, 0.1344, 0.7164], ["S", "1a", 0.1189, 0.6152, 0.7336], ["S", "1a", 0.3742, 0.3959, 0.2507], ["S", "1a", 0.8583, 0.8654, 0.2509]], "relaxed_in": "r²SCAN", "starting_structure": "a calculated one from the Open Quantum Materials Database"}, "ground_state": {"method": "r²SCAN", "program": "dft", "energy_above_hull_meV_per_atom": 3}, "notes_on_the_results": {"notes": ["By their coarse meshes of k-points, the list's energies can be several meV off.", "Spins are opposed in all of the Mn–Mn pairs at 5.49 Å and in none at 5.56 Å. The spins form alternating (100) layers, 4.9 Å apart.", "This is the lowest state found from eight collinear starts. The list's distances and energies, per Mn, are from rougher runs with fewer k-points, on the structure relaxed from parallel spins. With the full k-points, and relaxed only where that promised a gain, this state lies 7.6 meV per Mn below parallel spins. Relaxing this order promised next to no gain, so its structure is the one to which the parallel start relaxed. The list leaves out further states, from −3.6 up.", "Without a U, the gap in r²SCAN of a compound with moments on an open d shell can be several times too narrow."]}}